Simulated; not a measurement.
{"material": "amorphous B₅₈Si₁₈Y₁₈Zn₆ oxide", "nominal_atomic_percent": {"B": 22.66, "O": 60.94, "Si": 7.03, "Y": 7.03, "Zn": 2.34}, "how_its_cells_were_made": "The learned potential PET-MAD-S 1.6 cooled 6 melts of about 101 atoms (starting temperature 2900 to 3500 K) at 81 to 96 K/ps, with its pressure corrected to DFT's, to 45% of their starting temperature, and then to 300 K in a few ps. VASP, in r²SCAN+rVV10 without spin, then relaxed each glass's atoms and volume at 0 K. Springs kept the hot anions from pairing. So fast a quench leaves more disorder than a real glass has, and the composition may really crystallise or unmix.", "caution": "Some of these results are doubtful; see the notes after them.", "cell": "Number 1 of 6. One cell's values scatter about the glass's.", "atoms_in_the_cell": {"B": 23, "O": 61, "Si": 7, "Y": 7, "Zn": 2}, "structure": {"method": "A learned potential's quench, last relaxed in r²SCAN+rVV10 by our DFT code.", "cubic_cell_side_angstrom": 10.86, "positions_angstrom": {"B": [[9.26, 9.5, 6.94], [1.58, 1.65, 3.21], [7.7, 1.26, 8.86], [8.14, 9.81, 9.88], [5.74, 7.66, 0.32], [4.22, 4.67, 3.18], [10.73, 1.66, 9.34], [7.87, 6.64, 2.73], [1.62, 10.29, 1.97], [2.03, 5.62, 1.2], [6.31, 9.93, 4.57], [9.82, 3.35, 0.18], [3.22, 1.58, 6.71], [3.84, 1.52, 0.27], [5.29, 1.64, 2.44], [2.39, 8.4, 5.48], [3.63, 2.55, 8.96], [9.32, 2.22, 7.26], [6.63, 9.27, 6.83], [6.77, 7.93, 8.89], [3.8, 2.38, 4.35], [0.1, 8.73, 4.31], [7.8, 1.68, 2.63]], "O": [[2.81, 3.63, 8.75], [2.79, 6.71, 1.25], [6.69, 4.92, 6.18], [3.91, 2.28, 5.78], [4.33, 1.37, 1.5], [8.86, 0.86, 2.29], [7.98, 9.04, 6.63], [3.6, 3.85, 4.1], [10.67, 7.39, 4.21], [8.06, 1.92, 7.71], [2.58, 9.55, 2.4], [6.62, 4.32, 8.71], [8.13, 7.76, 2.21], [8.88, 3.9, 10.22], [5.66, 8.87, 0.89], [5.07, 2.02, 3.7], [3.1, 7.65, 4.65], [10.27, 4.83, 3.88], [10.45, 2.13, 10.63], [8.69, 10.14, 0.21], [6.6, 1.32, 2.02], [7.61, 5.54, 3.26], [2.73, 0.77, 10.81], [0.89, 10.02, 0.71], [4.3, 5.16, 10.22], [2.4, 6.27, 8.76], [10.23, 9.71, 3.79], [7.18, 1.98, 9.9], [1.37, 5.63, 5.6], [7.85, 8.52, 9.59], [1.04, 0.61, 2.45], [7.9, 10.78, 8.91], [9.56, 5.81, 6.03], [1.44, 5.1, 2.35], [5.74, 7.44, 9.81], [0.66, 2.68, 3.34], [2.1, 0.87, 6.56], [5.62, 6.55, 1.15], [4.79, 6.08, 7.44], [8.01, 2.53, 3.63], [10.1, 8.6, 7.54], [2.75, 1.57, 3.78], [10.12, 3.85, 1.39], [1.8, 4.83, 0.07], [6.54, 4.16, 0.44], [1.2, 9.07, 5.15], [4.53, 5.89, 3.63], [0.56, 0.46, 9.3], [10.35, 2.24, 8.21], [9.49, 2.58, 5.98], [7.29, 6.73, 8.12], [6.02, 8.79, 7.96], [7.47, 10.57, 4.27], [5.84, 9.8, 5.87], [4.27, 2.41, 10.2], [2.3, 9.47, 9.26], [9.8, 10.68, 6.55], [4.42, 4.25, 1.89], [2.75, 8.57, 6.78], [3.81, 1.61, 8.02], [5.66, 9.32, 3.54]], "Si": [[7.27, 3.61, 9.98], [2.78, 5.01, 9.64], [0.24, 4.1, 2.68], [5.19, 5.02, 0.69], [10.82, 5.97, 5.0], [1.72, 10.55, 10.25], [6.29, 5.48, 7.6]], "Y": [[1.1, 10.05, 7.28], [3.77, 7.85, 8.56], [3.49, 5.6, 5.6], [9.4, 0.75, 4.56], [8.24, 4.23, 4.95], [7.35, 9.79, 2.08], [4.04, 7.94, 2.65]], "Zn": [[10.14, 0.34, 0.99], [9.04, 7.02, 7.36]]}}, "density": {"method": "The volume that VASP's r²SCAN+rVV10 gave after the learned potential's quench.", "known_error": "It was 4% from the measured density (root mean square) in 45 oxide glasses and dense films.", "g_per_cm3": 2.82}, "thermal_conductivity": {"method": "Calculated by the harmonic theory of Allen and Feldman, in r²SCAN+rVV10 without spin, by our plane-wave PAW DFT code. That relaxed the cell's atoms again at its volume, to 0.003 eV/Å, and found its force constants by perturbation theory, at 500 eV and Γ. They were interpolated to 4×4×4 wavevectors, with the long-ranged forces of the Born charges. A mode's diffusivity sums its couplings to the others by the heat flux, and we gave that sum's delta function a Gaussian's standard deviation of 1.6 meV, which is four spacings of the lower half of the modes. The modes have Bose–Einstein statistics, and the structure is frozen at every temperature. Anharmonicity, the long free paths of sound waves, any electrons' heat and a film's interfaces are left out.", "known_error": "It usually reads low, and it failed its check on films. For about 55 bulk oxide glasses at room temperature, it gave a median 0.8 of the measured value, and 0.65 to 1.1 for eight in ten. About a quarter of those were measured as diffusivities, which we multiplied by our own heat capacities. For 19 oxide and nitride films the median was 0.8 too, but that range was 0.5 to 1.6, and it predicted the changes between one laboratory's films no better than assuming none. In–Zn and In–Ga–Zn oxides read 0.45 to 0.75, and no oxide of Hf or Zr could be checked. Other temperatures are nearly unchecked, and the cold values can be much lower still, as Si₃N₄'s was at 100 K.", "cautions": ["Some of these results are doubtful; see the notes after them."], "at_300_k_w_per_m_k": 0.574, "along_x_y_and_z_at_300_k_w_per_m_k": [0.498, 0.558, 0.667], "by_temperature_w_per_m_k": {"100 K": 0.325, "150 K": 0.422, "200 K": 0.488, "250 K": 0.537, "300 K": 0.574, "400 K": 0.631, "500 K": 0.67, "600 K": 0.698}, "notes_on_the_results": {"cautions": ["In this cell, some interpolated modes away from Γ are imaginary, and are left out."]}}, "dielectric_response": {"method": "Perturbation theory in r²SCAN+rVV10 by our DFT code, on a shifted 2×2×2 mesh, with the ions' part from the harmonic modes at Γ. One soft mode can dominate that part in a cell.", "known_error": "These weren't themselves checked against measurements. In 356 oxide cells both constants were a median 2% above those of a method in VASP, whose static constant erred by about 25% against measured oxides. That one was 1.6 to 1.8 times too high for five of nine films with much La or Zr, and only 0.4 to 0.6 of the four highest measured constants, those of Nb₂O₅, SrTa₂O₆, LaLuO₃ and a bismuth borate.", "electronic_dielectric_constant": 2.54, "static_dielectric_constant": 6.29, "mean_born_charges_e": {"B": 2.24, "O": -1.71, "Si": 3.33, "Y": 3.62, "Zn": 2.07}}, "notes_on_the_results": {"caution": ["In this cell, as last relaxed in r²SCAN+rVV10 by our DFT code, boron has only two neighbours within 2 Å at 1 of 23 sites. The learned potential's fast quench often leaves such atoms, which a real glass needn't have. In r²SCAN+rVV10, cells with them typically have a harmonic mode at 1,800 to 2,100 cm⁻¹, which cells without them lack."]}, "run_times": ["r²SCAN+rVV10 relaxation, perturbation theory with a field and Allen–Feldman sums in our DFT code (100 atoms): 433 s on 16 vCPUs (AMD EPYC)."]}